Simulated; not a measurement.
{"kind": "a ferroelectric domain wall in a random alloy", "material": "Al₀.₉₁₇Ga₀.₀₈₃N", "phase": "wurtzite (P6₃mc), whose non-polar parent has flat hexagonal layers. That phase is assumed, and needn't be the stable one, nor switch in practice", "condition": "on its own relaxed lattice", "wall": "180° wall on (10-10), the zigzag inversion boundary IDB*", "method": "Plane-wave PAW DFT at 0 K, with no applied field and no zero-point energy, in the DFT code, whose builds are named with the runs below. The main method is r²SCAN+rVV10, on whose forces the structures were relaxed. The periodic cell has 216 sites and two walls, and is 24 Å long. It holds one random arrangement (number 2), with the guests spread evenly over the planes, and its lattice is the single domain's, relaxed in the host's shape. The wall's energy is the mean of four walls, from two cells in which the domains have changed places, so that the alloy's local preference for either domain cancels. One wall was then put at four places, 2.7 Å apart, which climbing elastic bands join, with the wall held flat, so that all the rows of atoms in one plane reverse together. A wall that moves row by row meets lower barriers. The learned potential PET-MAD proposed starts and steps. It relaxed 6 shaken copies of each single domain, 11 of each place of the wall and several starting paths for each band, and DFT tried the lowest. A copy of a single domain in which a row had reversed wasn't counted, though in a rich alloy one can be lower. The values in r²SCAN, PBEsol, LDA and HSE06 are single points on the main method's structures, stretched as each one's lattice of the pure host is, which tend to agree better than separate relaxations would. In a rich alloy the pure host's stretch leaves the other methods under stress. The DFT code's energies are on a shifted 2×2×1 k-mesh, at a cutoff of 540 eV (510 in HSE06). Its search for lower electronic states was on for each of those points, which were closed shells, without spin.", "numerical_checks": "One arrangement in a small cell is only a sample. Along one series of AlScN the wall's energy strayed from a smooth trend by up to about 20%. Barriers hold only for the cell that is named, since in AlN eight lone defects' effects on one changed by 100% of their mean size, on average, in a cell of twice the area.", "series": ["The 180° wall on (10-10), the zigzag inversion boundary IDB*, in AlN alloyed with Ga, in arrangement 2, changing the share of its Al that is replaced", "The 180° wall on (10-10), the zigzag inversion boundary IDB*, in AlN with about 8% of its Al replaced, in arrangement 2, changing the guests"], "lab_check": "No measured barrier or binding energy was found, nor any directly measured wall energy, so those are unchecked. The main method met five of six marks on walls' structure and gap, which were set beforehand. At GaN's (10-10) wall one domain's Ga layers lie 7.5 pm along c from the other's N layers, against a measured 8 ± 1 (7% less), and the wall expands by 4.7 pm, against 0 ± 4, which is the miss (1.7% of the planes' spacing; Labat et al., doi:10.1021/acsnano.5b03857). That plane is lower than (11-20), as is seen. The gap there is unchanged within 0.4%, where luminescence suggests a fall of 0.55% (arXiv:1607.04036). That met its mark only barely, so small changes of a gap shouldn't be trusted. In GaN with 31% Sc, the steps between facing columns are 2% larger for the metals, and 15% smaller for N, than those imaged in a film that its authors modelled at that share (arXiv:2312.08645).", "wall_energy_mJ_per_m2": {"r²SCAN+rVV10": 264, "r²SCAN": 251, "PBEsol": 258, "LDA": 273, "HSE06": 254}, "mean_barrier_of_the_three_steps_in_both_directions_mJ_per_m2": {"r²SCAN+rVV10": 563, "r²SCAN": 562, "PBEsol": 516, "LDA": 544, "HSE06": 557}, "agreement": "The methods agree on the sign of the wall's energy, and span 8% of the largest value. The methods agree on the sign of the mean barrier to one step of the wall, and span 8% of the largest value.", "frame": "The wall lies in the xy plane, with the domain A above it and B below, and a step moves it upwards, so that B grows. From the non-polar parent, A's cations are shifted against its anions towards +x, and B's towards −x, and at a 90° wall both towards +z as well. A row is a line of atoms along x.", "steps": [{"band": 1, "cations_in_the_rows_that_reverse": {"Al": 11, "Ga": 1}, "barrier_upwards_and_downwards_eV": {"r²SCAN+rVV10": [3.235, 3.278], "r²SCAN": [3.237, 3.278], "PBEsol": [2.98, 3.022], "LDA": [3.094, 3.127], "HSE06": [3.2, 3.235]}}, {"band": 2, "cations_in_the_rows_that_reverse": {"Al": 11, "Ga": 1}, "barrier_upwards_and_downwards_eV": {"r²SCAN+rVV10": [3.317, 3.294], "r²SCAN": [3.317, 3.295], "PBEsol": [3.057, 3.034], "LDA": [3.164, 3.145], "HSE06": [3.27, 3.252]}}, {"band": 3, "cations_in_the_rows_that_reverse": {"Al": 11, "Ga": 1}, "barrier_upwards_and_downwards_eV": {"r²SCAN+rVV10": [3.251, 3.265], "r²SCAN": [3.253, 3.266], "PBEsol": [2.996, 3.012], "LDA": [3.106, 3.122], "HSE06": [3.217, 3.229]}}], "in_r²SCAN+rVV10": {"lattice_Å": {"a": 3.109, "c": 4.993}, "shift_between_the_domains_as_a_share_of_the_pure_host's": 1.01, "wall's_area_in_the_cell_Å2": 93.1, "pure_host's_wall_energy_mJ_per_m2": 257, "bonds_and_charges": {"about": "An ion's neighbours are the counter-ions within 1.27 times the mean of its three shortest bonds.", "in_a_single_domain": {"Al": {"ions_by_number_of_neighbours": {"4": 99}, "shortest_mean_longest_bond_Å": [1.873, 1.89, 1.906], "least_and_most_Bader_charge": [2.5, 2.5]}, "N": {"least_and_most_Bader_charge": [-2.5, -2.08]}, "Ga": {"ions_by_number_of_neighbours": {"4": 9}, "shortest_mean_longest_bond_Å": [1.929, 1.941, 1.954], "least_and_most_Bader_charge": [1.66, 1.66]}}, "within_2.9_Å_of_the_walls": {"Al": {"ions_by_number_of_neighbours": {"4": 44}, "shortest_mean_longest_bond_Å": [1.861, 1.883, 1.926], "least_and_most_Bader_charge": [2.5, 2.51]}, "N": {"least_and_most_Bader_charge": [-2.51, -2.29]}, "Ga": {"ions_by_number_of_neighbours": {"4": 4}, "shortest_mean_longest_bond_Å": [1.916, 1.938, 1.994], "least_and_most_Bader_charge": [1.66, 1.68]}}}}, "gap_on_the_k-mesh,_which_misses_Γ,_in_a_single_domain_and_with_the_walls_eV": {"r²SCAN+rVV10": [5.37, 5.22], "HSE06": [6.16, 6.02]}, "structure_in_r²SCAN+rVV10": {"about": "The atoms within 2.9 Å of the plane where the domains were joined, in Å.", "cell": [[9.986, 0.0, 0.0], [0.0, 9.328, 0.0], [-0.007, 1.555, 24.296]], "atoms": ["Al -0.351 6.219 -1.802", "N 2.750 6.218 -1.808", "Al -0.342 -0.006 -1.799", "N 2.739 -0.005 -1.808", "Al -0.338 3.114 -1.802", "N 2.739 3.114 -1.811", "Al 4.641 6.225 -1.808", "N 7.746 6.221 -1.817", "Al 4.629 -0.010 -1.787", "N 7.761 -0.041 -1.828", "Al 4.629 3.113 -1.802", "N 7.766 3.147 -1.836", "Al 2.154 7.768 -0.937", "N 0.236 7.768 -0.935", "Al 2.160 1.555 -0.940", "N 0.235 1.555 -0.941", "Al 2.157 4.668 -0.935", "N 0.239 4.668 -0.935", "Al 7.150 7.762 -0.940", "N 5.229 7.767 -0.932", "Ga 7.164 1.556 -0.951", "N 5.170 1.557 -0.927", "Al 7.160 4.673 -0.946", "N 5.244 4.667 -0.976", "Al 0.328 7.771 0.945", "N 2.243 7.771 0.942", "Al 0.328 1.555 0.943", "N 2.242 1.555 0.942", "Al 0.323 4.666 0.947", "N 2.249 4.665 0.947", "Al 5.322 7.774 0.943", "N 7.244 7.772 0.944", "Al 5.309 1.552 0.947", "N 7.224 1.555 0.988", "Ga 5.306 4.666 0.957", "N 7.300 4.665 0.930", "Al 2.824 9.326 1.803", "N -0.258 9.327 1.810", "Al 2.820 3.107 1.813", "N -0.258 3.107 1.816", "Al 2.823 6.223 1.814", "N -0.258 6.222 1.821", "Al 7.841 9.321 1.807", "N 4.707 9.322 1.772", "Al 7.839 3.112 1.815", "N 4.705 3.076 1.842", "Al 7.840 6.223 1.810", "N 4.711 6.259 1.846"]}, "run_times": ["r²SCAN+rVV10 relaxation of the unit cell, with starts or steps proposed by the learned potential PET-MAD, and its Berry phases (4 atoms): 26 s on 8 vCPUs (AMD EPYC).", "r²SCAN+rVV10 relaxations and elastic bands of a clean wall in the DFT code, with starts or steps proposed by the learned potential PET-MAD (36 atoms): 259 s on 8 vCPUs (AMD EPYC).", "r²SCAN+rVV10 single points, with a search for lower electronic states (36 atoms): 39 s on 8 vCPUs (AMD EPYC).", "r²SCAN+rVV10 relaxations of the alloy's two single domains, in the DFT code, with starts or steps proposed by the learned potential PET-MAD (216 atoms): 159 s on 16 vCPUs (AMD EPYC).", "r²SCAN+rVV10 relaxations of the alloy with the wall at one place, in the DFT code, with starts or steps proposed by the learned potential PET-MAD, 5 runs (216 atoms): 111 to 171 s each on 16 vCPUs (AMD EPYC).", "r²SCAN+rVV10 elastic bands of one step of the wall, in the DFT code, with starts or steps proposed by the learned potential PET-MAD, 3 runs (216 atoms): 652 to 792 s each on 16 vCPUs (AMD EPYC).", "r²SCAN+rVV10 single points, with a search for lower electronic states (216 atoms): 278 s on 16 vCPUs (AMD EPYC).", "r²SCAN relaxation of the unit cell, with starts or steps proposed by the learned potential PET-MAD, and its Berry phases (4 atoms): 22 s on 8 vCPUs (AMD EPYC).", "r²SCAN single points, with a search for lower electronic states (216 atoms): 247 s on 16 vCPUs (AMD EPYC).", "PBEsol relaxation of the unit cell, with starts or steps proposed by the learned potential PET-MAD, and its Berry phases (4 atoms): 20 s on 8 vCPUs (AMD EPYC).", "PBEsol single points, with a search for lower electronic states (216 atoms): 220 s on 16 vCPUs (AMD EPYC).", "LDA relaxation of the unit cell, with starts or steps proposed by the learned potential PET-MAD, and its Berry phases (4 atoms): 17 s on 8 vCPUs (AMD EPYC).", "LDA single points, with a search for lower electronic states (216 atoms): 136 s on 16 vCPUs (AMD EPYC).", "HSE06 relaxation of the unit cell, with starts or steps proposed by the learned potential PET-MAD (4 atoms): 19 s on 8 vCPUs (AMD EPYC).", "HSE06 single points, with a search for lower electronic states (216 atoms): 118 s on one H200."]}